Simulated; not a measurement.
{"formula": "MnFeNi6", "space_group": "P4/mmm", "property": "phonon-limited electrical resistivity", "method": {"name": "Harmonic phonons and their coupling to each spin's electrons by linear response in PBEsol, without spin–orbit coupling, and then the Boltzmann equation with the spins held in the ground state's order, whose result our own script scales to the converged plasma energies", "program": "dft", "known_error": "It leaves out magnons and disorder of the spins, and in our tests it gave 0.24 to 0.79 times the measured resistivities of seven magnets that are ordered at 300 K, and Fe's current a polarisation of 21%, against 77% measured in a film (arXiv:2412.20531)."}, "notes": ["Its metals are perfectly ordered here, and a real alloy of them may not be. The resistivity is the ordered model's. Scattering by disorder is left out, and can far outweigh the phonons', so the disordered alloy's may be many times higher.", "The mesh of phonons stands for a supercell 12 Å wide.", "The resistivity that is given without an axis is the inverse of the conductivity's mean over directions, any mean free path is a mean too, and each plasma energy a root mean square.", "The current is shared between the spins by Ziman's formula, as if only phonons scattered, and no collision flipped a spin.", "Magnons and disorder of the spins are left out. They add to the resistivity and mix the two spins' currents, the more so the nearer the ordering temperature is, which isn't calculated here.", "A magnet's phonons are interpolated plainly, with no correction from the mesh for the Fermi surface, which can put λ a fifth or more off.", "These numbers are for spins that are held in order, which can itself make directions differ. If the real crystal orders only below 300 K, or not at all, then at 300 K its current isn't polarised, and any disordered moments may scatter more than the phonons do.", "It's in PBEsol since we don't run r²SCAN's linear response on magnets.", "The remaining notes are on the crystal's structure and ground state.", "r²SCAN can give a metal moments that are too large, or that the real one lacks, and can choose the wrong order."], "caution": "Some of these results are doubtful; see the notes after them.", "values": {"resistivity_300K_microohm_cm": 3.0, "resistivity_by_axis_300K_microohm_cm": {"a": 3.0, "c": 3.1}, "current_weighted_mean_free_path_300K_nm": 45, "currents_spin_polarisation_towards_the_majority_percent": 84, "largest_size_of_that_polarisation_along_any_direction_percent": 85, "carriers_by_spin": {"majority": {"plasma_energy_eV": 4.8, "states_at_fermi_level_per_eV_per_atom": 0.21, "electron_phonon_coupling_lambda": 0.076, "transport_electron_phonon_coupling": 0.073}, "minority": {"plasma_energy_eV": 2.6, "states_at_fermi_level_per_eV_per_atom": 0.53, "electron_phonon_coupling_lambda": 0.22, "transport_electron_phonon_coupling": 0.24}}}, "structure": {"cell": {"a": 3.532, "c": 7.055}, "sites": [["Mn", "1a", 0, 0, 0], ["Fe", "1b", 0, 0, 0.5], ["Ni", "1c", 0.5, 0.5, 0], ["Ni", "1d", 0.5, 0.5, 0.5], ["Ni", "4i", 0, 0.5, 0.2549]], "relaxed_in": "r²SCAN", "starting_structure": "a guess, made by putting other elements into another crystal's structure, and relaxing or resizing it with learned potentials"}, "ground_state": {"method": "r²SCAN", "program": "dft", "energy_above_hull_meV_per_atom": 0, "magnetic_order": "ferromagnetic"}, "notes_on_the_results": {"notes": ["The values aren't for the structure given, but for the one to which it relaxes again in PBEsol, where its volume is 2.6% smaller. The moments within its atoms' spheres are 14% below the ground state's, and its net moment is 9.69 μB per formula unit, against the ground state's 10.84.", "Any mean free path isn't scaled to the converged plasma energies, and its convergence wasn't checked. With an eighth of the points on the mesh for the Fermi surface, the resistivity differs by up to 2%. For any spin that carries much of the current, the full mesh's density of states is within 3% of the converged one. The phonons' own mesh wasn't refined. At q = (0, 0, 0.5), q = (0.5, 0, 0.5) and q = (0.5, 0.5, 0.5) in the reciprocal axes of the cell that is given, where a distortion would double the primitive cell, the phonons are merely interpolated, so an instability there could be missed."]}, "run_times": {"this_property": ["PBEsol single point, 2 runs (8 atoms, spin-polarised): 7 s (100 k-points) and 16 s (980 k-points) on 4 vCPUs (Intel Xeon).", "PBEsol relaxation (8 atoms, 432 k-points, spin-polarised, 6 steps): 25 s on 4 vCPUs (Intel Xeon).", "PBEsol DFPT electron–phonon coupling with its ground state and Boltzmann resistivity (8 atoms, 432 k-points, 16-point q-mesh, 8,192-point fine k- and q-mesh, spin-polarised): 32 min on 60 vCPUs (Intel Xeon).", "Together these used 33 vCPU-hours."]}}